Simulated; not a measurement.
{"formula": "CaReO4Cl·2H2O", "space_group": "Cmcm", "property": "spin–orbit splittings at the band edges", "method": {"name": "r²SCAN with spin–orbit coupling", "program": "dft", "known_error": "In our tests on 11 semiconductors with no atom heavier than tellurium, r²SCAN's split-off energies were typically 5% under the measured ones (in Carrier and Wei, arXiv:cond-mat/0403409), while its gaps are usually too narrow, and its spin splittings have had only one test against measurement (Sakano et al., arXiv:1205.3005)."}, "notes": ["The bands, and so the gap, were made self-consistent with spin–orbit coupling, with no atom moved.", "The crystal has an inversion, which with time reversal keeps every level twofold, so no band's spins are split.", "Coordinates of k are in the reciprocal axes of the conventional cell.", "The remaining notes are on the crystal's structure and ground state.", "The gap in r²SCAN is typically 20 to 30% too narrow, by our tests."], "values": {"r²SCAN_gap_without_the_coupling_eV": 3.68, "r²SCAN_gap_with_the_coupling_eV": 3.65, "valence_top_at": "near k = (0.28, 0, 0.31)", "conduction_bottom_at": "zone-boundary point k = (0, 1, 0)", "valence_spin_splitting_meV": 0, "valence_spin_splitting_coefficient_α_eV_Å": 0, "conduction_spin_splitting_meV": 0, "conduction_spin_splitting_coefficient_α_eV_Å": 0}, "structure": {"cell": {"a": 7.033, "b": 14.19, "c": 6.653}, "sites": [["Ca", "4c", 0, 0.091, 0.25], ["Re", "4c", 0, 0.742, 0.25], ["O", "8e", 0.2024, 0, 0], ["O", "8f", 0, 0.1853, 0.5424], ["O", "8g", 0.1989, 0.6711, 0.25], ["H", "16h", 0.2101, 0.4556, 0.0658], ["Cl", "4c", 0, 0.3848, 0.25]], "relaxed_in": "r²SCAN", "starting_structure": "a measured one from the Crystallography Open Database"}, "ground_state": {"method": "r²SCAN", "program": "dft", "energy_above_hull_meV_per_atom": 0, "magnetic_order": "none"}, "notes_on_the_results": {"notes": ["Without the coupling, neither edge is a threefold level that lies clear of the other bands, so no split-off energy is given."]}, "run_times": {"this_property": ["r²SCAN+SOC single point with band energies (26 atoms, 36 k-points, with a search for the band edges over many further k-points): 22 s on 16 vCPUs (AMD EPYC)."]}}